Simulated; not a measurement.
{"formula": "Au5Zn3In", "space_group": "P6_3/mcm", "property": "relaxed structure and formation energy", "method": {"name": "r²SCAN", "program": "dft", "known_error": "On alloys and other crystals with few anions or none in our tests, it missed measured formation enthalpies by 0.05 eV per atom and volumes by 1.5% on average. Its competing phases and elements may have used any of our builds. Put on one zero, their energies agreed within 0.13 meV per atom in nine of ten, but about one magnetic run in fifty ended in another state."}, "notes": ["A learned potential took the relaxation's first steps, and DFT finished it. No distortion of lower symmetry was looked for, except any that an order of spins or orbitals brings, so the crystal may be unstable against one.", "The values with spin–orbit coupling rest on a further run, with no atom moved. All the others leave it out.", "The hull is built from a list of measured and predicted phases of these elements, in the same method. Most of those were relaxed by a learned potential and then loosely by DFT, which in a few left the potential's cell as it was.", "In our tests the cohesive energies of 22 transition metals missed by 0.4 eV per atom on average, and a compound carries its elements' errors in proportion.", "The states at the Fermi level are averaged over about 0.1 eV.", "A label such as Au1 counts that element's sites, in the structure's order.", "The formation energy is relative to fcc Au, hcp Zn and tetragonal In.", "Our list of phases has no other structure of this formula, so none was compared."], "values": {"formation_energy_eV_per_atom": -0.14, "energy_above_hull_meV_per_atom": 85, "cohesive_energy_eV_per_atom": 2.8, "band_gap_eV": 0.0, "states_at_fermi_level_per_eV_per_atom": 0.2, "unenhanced_sommerfeld_coefficient_mJ_per_K2_per_mol_of_atoms": 0.48, "density_g_per_cm3": 14.09, "volume_Å3_per_atom": 16.96, "magnetic_order": "none", "formation_energy_with_spin_orbit_eV_per_atom": -0.143, "band_gap_with_spin_orbit_eV": 0.0, "states_at_fermi_level_with_spin_orbit_per_eV_per_atom": 0.2, "dimensions_of_bonding": 3, "is_polar": false, "nearest_neighbours_Å": {"Au–Zn": 2.56, "Au–In": 2.86, "Au–Au": 2.87}, "neighbours": {"Au1": "8 Au (2 at 2.87 and 6 at 3.05 Å) and 6 Zn at 2.90 Å", "Au2": "5 Zn (1 at 2.56, 2 at 2.66 and 2 at 2.88 Å), 2 In at 2.86 Å and 4 Au at 3.05 Å", "Zn": "9 Au at 2.56 to 2.90 Å and 2 In at 3.15 Å", "In": "6 Au at 2.86 Å, 2 In at 2.87 Å and 6 Zn at 3.15 Å"}, "shortest_distances_of_other_pairs_Å": {"Zn–Zn": 3.63}, "lowest_mixture_of_other_formulas": [{"formula": "Au5Zn3", "space_group": "Ibam", "share_of_atoms": 0.444, "formation_energy_eV_per_atom": -0.192, "structure_is_from": "the Materials Project"}, {"formula": "AuZn", "space_group": "P2_13", "share_of_atoms": 0.333, "formation_energy_eV_per_atom": -0.232, "structure_is_by_analogy": true}, {"formula": "AuIn", "space_group": "Cmcm", "share_of_atoms": 0.222, "formation_energy_eV_per_atom": -0.28, "structure_is_from": "our own calculations"}], "energy_above_that_mixture_meV_per_atom": 85}, "structure": {"cell": {"a": 7.844, "c": 5.731}, "sites": [["Au", "4d", "1/3", "2/3", 0], ["Au", "6g", 0.3154, 0, 0.25], ["Zn", "6g", 0.642, 0, 0.25], ["In", "2b", 0, 0, 0]], "relaxed_in": "r²SCAN", "before_relaxation": {"source": "a calculated one from the Alexandria database", "space_group": "P6_3/mcm", "cell": {"a": 7.852, "c": 5.971}, "sites": [["Au", "4d", "1/3", "2/3", 0], ["Au", "6g", 0.3177, 0, 0.25], ["Zn", "6g", 0.6457, 0, 0.25], ["In", "2b", 0, 0, 0]]}}, "notes_on_the_results": {"notes": ["The AuZn in the mixture lies 10 meV per atom below a measured form, which is in space group Pm-3m (COD 1510322).", "No lower state came from starting with parallel spins.", "Its electrons could fill whole bands, but these overlap the next by at least 1.85 eV."]}, "run_times": {"relaxation_and_ground_state": ["The learned potential PET-MAD, first guess at the structure, which DFT may not use (18 atoms): 11 s on 4 vCPUs (Intel Xeon).", "r²SCAN single point, 4 runs (18 atoms): from 23 s to 31 s (both of those: 150 k-points, spin-polarised, light settings) on 4 vCPUs (Intel Xeon), summing to 1.8 min.", "r²SCAN single point (18 atoms, 441 k-points): 14 s on 16 vCPUs (Intel Xeon).", "r²SCAN relaxation, 2 runs (18 atoms): 14 s (175 k-points, 6 steps) and 14 s (441 k-points, 4 steps) on 16 vCPUs (Intel Xeon).", "r²SCAN single point with band energies (18 atoms, 175 k-points, bands at 96 k-points): 26 s on 16 vCPUs (Intel Xeon).", "r²SCAN single point with density of states (18 atoms, 80 k-points, 640-point k-mesh for the density of states): 6 s on 16 vCPUs (AMD EPYC).", "r²SCAN+SOC single point with density of states (18 atoms, 80 k-points, 640-point k-mesh for the density of states): 2.2 min on 16 vCPUs (Intel Xeon).", "Together these used 63 vCPU-minutes."]}}